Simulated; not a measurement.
{"formula": "Rb2MnSe2S", "space_group": "P-1", "property": "Bader charges", "method": {"name": "r²SCAN+rVV10, with Bader's analysis of the density", "program": "our DFT code", "known_error": "In our tests on over 100 crystals, our DFT code's and VASP's mean charges of an element differed by 0.01 e in the median, and by about 0.3 e at most, in perchlorates, where our DFT code's match a calculation with all the electrons."}, "notes": ["Sites are numbered by element in the order of the structure's list, and are given only where an element's atoms differ by 0.05 e or more.", "A Bader charge is not an oxidation state: in a salt it's usually smaller, and in an alloy it also counts how the atoms share the space.", "Our own script averages the atoms' charges, and gives any maximum of the density on a bond between two like atoms of a non-metal or metalloid to those atoms.", "The remaining notes are on the crystal's structure and ground state.", "Without a U, the gap in r²SCAN+rVV10 of a compound with moments on an open d shell can be several times too narrow.", "r²SCAN+rVV10 can choose the wrong magnetic order, or give one to a crystal that really has none."], "structure": {"cell": {"a": 6.93, "b": 7.171, "c": 8.961, "alpha": 70.94, "beta": 70.11, "gamma": 66.74}, "sites": [["Rb", "2i", 0.0853, 0.1819, 0.1487], ["Rb", "2i", 0.3428, 0.5507, 0.3206], ["Mn", "2i", 0.3858, 0.0427, 0.6647], ["Se", "2i", 0.1675, 0.3508, 0.7346], ["Se", "2i", 0.3872, 0.8207, 0.9119], ["S", "2i", 0.2929, 0.9487, 0.4928]], "relaxed_in": "r²SCAN+rVV10", "starting_structure": "a calculated one from the Open Quantum Materials Database"}, "values": {"mean_charges_e": {"Rb": 0.81, "Mn": 1.09, "Se": -0.9, "S": -0.92}, "charges_of_unlike_sites_e": {"Se1": -0.93, "Se2": -0.87}, "mean_basin_volumes_Å3": {"Rb": 28.8, "Mn": 12.0, "Se": 42.4, "S": 33.2}}, "ground_state": {"method": "r²SCAN+rVV10", "program": "our DFT code", "energy_above_hull_meV_per_atom": 113, "magnetic_order": "antiferromagnetic"}, "run_times": {"this_property": ["Our DFT code, r²SCAN+rVV10 single point with Bader charges (24 atoms, 60 k-points, spin-polarised): 3.2 min on 16 vCPUs (Intel Xeon)."]}}